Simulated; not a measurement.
{"formula": "Sr2Au5Ge", "space_group": "I4mm", "property": "orbital make-up of the electronic states", "method": {"name": "r²SCAN, with Löwdin's projections of the states", "program": "our DFT code", "known_error": "In our tests on 61 crystals, our DFT code and VASP agreed within 0.05 eV on a centre and 1 point on a share nine times in ten, but another choice of orbitals often changes a share by 10 to 60% of itself, and typically moves a centre by 0.1 eV, or by 0.3 for an early metal's d and 0.7 for a metal's p."}, "notes": ["Our DFT code projects the states on free atoms' orbitals, made orthogonal by Löwdin's method, and our own script averages over energy, so counts and shares are approximate.", "A shell's centre is the mean energy of the middle 80% of its filled states, over all its element's atoms, and its marks are the means around their 10% and 90% points. Its count includes its share of the bonds, so a formally empty shell has one too.", "Energies are from the Fermi level, and states are counted down to −12 eV, or −17 for Ge 4s and Ge 4p. A shell may have gaps between its marks, so its centre is a mean and needn't be a level. Weight in a distant band can pull a mark far out, and the centre too.", "Densities of states are of both spins, and are converged to about 5%, except beside narrow peaks and in dips. Those at the Fermi level are averaged over about 0.1 eV, so beside a steep edge they take in its tail.", "The empty d shell of Sr is projected on for the shares, and not for the counts.", "The d shell of Sr is wide enough to take in part of the neighbours' states, so its weight at the Fermi level can be too high.", "These states are calculated without spin–orbit coupling, which would split Au 5d."], "caution": "Some of these results are doubtful; see the notes after them.", "structure": {"cell": {"a": 6.473, "c": 9.712}, "sites": [["Sr", "4b", 0, 0.5, 0], ["Au", "2a", 0, 0, 0.0831], ["Au", "8c", 0.2352, 0.2352, 0.2551], ["Ge", "2a", 0, 0, 0.8307]], "relaxed_in": "r²SCAN", "starting_structure": "a calculated one from the Alexandria database"}, "values": {"filled_shells": {"Au 5d": {"electrons_per_atom": 9.8, "centre_eV": -4.62, "lower_mark_eV": -6.1, "upper_mark_eV": -3.4}, "Ge 4s": {"electrons_per_atom": 1.6, "centre_eV": -9.14, "lower_mark_eV": -10.5, "upper_mark_eV": -2.0}, "Ge 4p": {"electrons_per_atom": 3.3, "centre_eV": -3.69, "lower_mark_eV": -6.7, "upper_mark_eV": -0.6}}, "states_at_the_fermi_level_per_eV_per_atom": 0.26, "mean_states_per_eV_per_atom_in_ranges_from_the_fermi_level": {"−1.5 to 0 eV": 0.26, "−0.3 to 0 eV": 0.36, "0 to 0.3 eV": 0.22, "0 to 1.5 eV": 0.45}, "shares_at_the_fermi_level_percent": {"Sr 4d": 24, "Ge 4p": 18, "Au 5d": 14, "Ge 4s": 4, "the rest": 40}, "states_at_the_fermi_level_per_eV_per_atom_of_its_element": {"Sr 4d": 0.25, "Au 5d": 0.059, "Ge 4s": 0.076, "Ge 4p": 0.38}}, "ground_state": {"method": "r²SCAN", "program": "our DFT code", "energy_above_hull_meV_per_atom": 99, "magnetic_order": "none"}, "notes_on_the_results": {"notes": ["Within 1.5 eV of the Fermi level the density of states, per eV and atom and averaged over about 0.1 eV, is highest (0.68) at +1.35 eV. Within 1.5 eV of the Fermi level it is lowest (0.052) at −1.30 eV.", "The rest of the states lies in shells that aren't named, such as most elements' outer s, or in no orbital, as between the atoms. At the Fermi level it is so large that the named shells are a poor description. Most metals' empty p shells aren't projected on, so their neighbours' counts and shares take in part of that weight."]}, "run_times": {"this_property": ["Our DFT code, r²SCAN single point with density of states, 2 runs (8 atoms, 8×8×8 k-mesh, 14×14×14 k-mesh for the density of states): 66 to 97 s each on 16 vCPUs (Intel Xeon).", "Of these, the runs added for the analysis of the shells (methods run: r²SCAN) used 18 vCPU-minutes.", "Of these, the runs added for the analysis of the Fermi level (methods run: r²SCAN) used 26 vCPU-minutes.", "A calculation may also rest on runs that weren't added for it."]}}